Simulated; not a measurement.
{"formula": "Tl2TeF", "space_group": "C2/m", "property": "band gap", "method": {"name": "HSE06, without phonons or spin–orbit coupling, but for the values that name the coupling", "program": "dft", "known_error": "In our tests on 150 semiconductors to which it gave 1 to 4 eV, HSE06 missed the measured gap by 0.3 eV on average, and was up to about 1 eV too narrow in ionic ones."}, "notes": ["HSE06's band edges were sought on its k-mesh, at points where the ground state's bands lie at or near their edges, and where its own levels pointed to a narrower gap. So a place that symmetry doesn't fix is usually taken from those bands, and is only rough.", "The change that spin–orbit coupling makes to the gap is from HSE06 made self-consistent with it.", "In our tests on five halides of Tl or Pb, HSE06's gap with the coupling was 0.4 to 1.0 eV narrower than the measured one.", "Coordinates of k are in the reciprocal axes of the conventional cell."], "values": {"band_gap_eV": 1.46, "gap_type": "indirect", "valence_top_at": "near k = (0.04, 0.26, 0.5)", "conduction_bottom_at": "near k = (0.18, 0, −0.22)", "least_direct_gap_eV": 1.86, "least_direct_gap_at": "near k = (0.88, 0, −0.44)", "band_gap_with_spin_orbit_eV": 1.33, "least_direct_gap_with_spin_orbit_eV": 1.58}, "structure": {"cell": {"a": 16.373, "b": 4.95, "c": 5.705, "beta": 91.12}, "sites": [["Tl", "4i", 0.078, 0, 0.2137], ["Tl", "4i", 0.2283, 0, 0.7612], ["Te", "4i", 0.4208, 0, 0.4038], ["F", "4i", 0.2296, 0, 0.3319]], "relaxed_in": "r²SCAN+rVV10", "starting_structure": "a calculated one from the Alexandria database"}, "ground_state": {"method": "r²SCAN+rVV10", "program": "dft", "energy_above_hull_meV_per_atom": 59, "band_gap_eV": 1.17, "band_gap_with_spin_orbit_eV": 1.02, "magnetic_order": "none"}, "notes_on_the_results": {"notes": ["The remaining notes are on the crystal's structure and ground state.", "The crystal's relaxation began in space group P-1 with 8 atoms in the primitive cell, and ended within 0.03 Å of the higher symmetry of space group C2/m."]}, "run_times": {"this_property": ["HSE06 single point with band energies, 2 runs (8 atoms): 16 s (24 k-points, bands at 5 k-points) and 39 s (72 k-points, bands at 11 k-points) on 16 vCPUs (Intel Xeon).", "HSE06+SOC single point with band energies (8 atoms, 24 k-points, bands at 5 k-points): 1.9 min on 16 vCPUs (Intel Xeon).", "Together these used 46 vCPU-minutes."]}}